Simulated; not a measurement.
{"formula": "Ba3Sr3Sb4As2", "space_group": "P-62m", "property": "dielectric response", "method": {"name": "r²SCAN perturbation theory for the field, and r²SCAN+rVV10 finite displacements for the vibrations, at 0 K", "program": "dft", "known_error": "In our tests against measurements, in r²SCAN, electronic permittivities of main-group and closed-shell compounds were typically 4% too high (65 crystals), and static ones under 20 were 4% off (85, mostly measured at room temperature)."}, "notes": ["The indices and the reflectance, at normal incidence, hold well below the gap and above the vibrations, and the polarisability is by Clausius and Mossotti's relation. A single permittivity is a mean over directions, and the single index and the reflectance follow from the mean electronic permittivity. The principal indices are listed lowest first, and the birefringence is their spread.", "Tensors have x along a and y in the plane of a and b, and a Born tensor is that of the atom at its site's listed position, with a row for each direction of the field.", "The listed frequencies are harmonic, at Γ and transverse, with each degenerate set given once. Stability away from Γ wasn't calculated.", "The static permittivity is for a cell that keeps its shape, so it leaves out any part from a piezoelectric strain.", "The remaining notes are on the crystal's structure and ground state.", "With spin–orbit coupling a gap in r²SCAN+rVV10 is usually too narrow, so it needn't be nearer the real one than the gap without."], "caution": "Some of these results are doubtful; see the notes after them.", "values": {"static_permittivity": 13.8, "electronic_permittivity": 9.7, "ionic_permittivity": 4.14, "refractive_index": 3.11, "principal_refractive_indices": [2.561, 2.561, 3.998], "birefringence": 1.436, "reflectance_below_the_gap": 0.264, "electronic_polarisability_Å3_per_formula_unit": 79.8, "static_permittivity_tensor": [[9.94, 0, 0], [0, 9.94, 0], [0, 0, 21.6]], "electronic_permittivity_tensor": [[6.56, 0, 0], [0, 6.56, 0], [0, 0, 16.0]], "born_charges_e": [{"site": "Ba", "mean": 2.02, "tensor": [[2.2, 0, 0], [0, 2.03, 0], [0, 0, 1.82]]}, {"site": "Sr", "mean": 2.25, "tensor": [[2.11, 0, 0], [0, 2.17, 0], [0, 0, 2.47]]}, {"site": "Sb", "mean": -2.09, "tensor": [[-2.07, 0.04, 0], [-0.04, -2.07, 0], [0, 0, -2.12]]}, {"site": "As", "mean": -2.23, "tensor": [[-2.24, 0, 0], [0, -2.24, 0], [0, 0, -2.2]]}], "infrared_active_frequencies_cm-1": [71, 78, 89, 99, 109, 122, 122, 125, 135], "permittivity_that_each_adds": [0.02, 0.41, 0.0, 0.0, 1.32, 0.15, 0.38, 0.26, 1.59], "other_optical_frequencies_cm-1": [63, 64, 68, 82, 83, 85, 103, 108, 120, 125, 127, 133, 242], "highest_polar_longitudinal_frequency_cm-1": 162}, "structure": {"cell": {"a": 8.854, "c": 6.619}, "sites": [["Ba", "3f", 0.298, 0, 0], ["Sr", "3g", 0.6628, 0, 0.5], ["Sb", "4h", "1/3", "2/3", 0.2247], ["As", "2e", 0, 0, 0.3119]], "relaxed_in": "r²SCAN+rVV10", "starting_structure": "a calculated one from the Open Quantum Materials Database"}, "ground_state": {"method": "r²SCAN+rVV10", "program": "dft", "energy_above_hull_meV_per_atom": 30, "magnetic_order": "none"}, "notes_on_the_results": {"notes": ["The least direct gap is only 0.88 eV in r²SCAN+rVV10, whose gaps are usually too narrow, so the electronic permittivity and the figures that grow with it may be too large. In our tests r²SCAN's ε∞ was 7% above measurement in GaAs, but 29% in Cu₂O, whose band edge has d states.", "Of the 4.14 that the ions add to the mean permittivity, 1.59 comes from the vibration at 135 cm⁻¹ (kinetic energy 51% As and 38% Sr), 1.32 from that at 109 cm⁻¹ (61% As, 22% Ba and 11% Sr) and 0.41 from that at 78 cm⁻¹ (55% Sb, 28% As and 15% Ba). The polar vibrations' mean frequency, weighted by what each adds and taken over inverse squares, is 113 cm⁻¹.", "The lowest optical vibration's kinetic energy is 56% Ba and 40% Sb, and the highest one's 99% As.", "Spin–orbit coupling more than halves the gap in r²SCAN+rVV10, so these values, which leave it out, may be far off.", "With so narrow a gap the electronic permittivity can be far off.", "The remaining notes are on the crystal's structure and ground state.", "In r²SCAN+rVV10, a gap as narrow as this crystal's is often half the real one, or less."]}, "run_times": {"this_property": ["r²SCAN+rVV10 finite-difference Γ-point phonons with their ground state (12 atoms, 80 k-points): 78 s on 16 vCPUs (Intel Xeon).", "r²SCAN DFPT permittivity and Born charges with their ground state (12 atoms, 80 k-points, 112-point k-mesh for the density and further k-points of its own for the field's response): 1.9 min on 16 vCPUs (AMD EPYC).", "Together these used 50 vCPU-minutes."]}}